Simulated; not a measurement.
{"fragment": "NH3", "formula": "H3N", "covered_by": "C2H5*, 8 in the cell, or 5.9 a nm²", "face": "Ru(10-15)", "about": "Part of a network of reactions for the thermal atomic layer deposition of Ru on itself. The slab was cut from the crystal at rev-vdW-DF2's lattice (a = 2.711, c = 4.276 Å), and is 7.2 Å thick, with its lowest 50% of atoms held. It has narrow (0001) terraces, between steps of both close-packed sorts. In rev-vdW-DF2's tests of this slab with Cl, CO and an adatom, a finer k-mesh than the energies' moved an energy of adsorption by up to 0.01 eV (0.6%), a wider cell (where the site was the same) by 0.01 eV (0.6%), and more held layers by 0.13 eV (7.0%), where the percentages are of those energies' mean size.", "method": "Plane-wave PAW DFT in our DFT code. rev-vdW-DF2 made the structures and vibrations, from starts that learned potentials proposed, and r²SCAN+rVV10, optB88-vdW and RPBE are single points on those structures. optB88-vdW is close kin to rev-vdW-DF2, so their agreement shows little. RPBE has no dispersion, so it binds large fragments too weakly, to the slab and to each other. A star marks what is adsorbed. Energies are electronic, with no zero-point energy unless they say so. PET-MAD ran with D3 dispersion. The slab is Ru80, with its lowest 40 atoms held, in a cell of 1.35 nm² by 25 Å, with a dipole correction. Its k-mesh is 2×2 shifted for structures and 3×3 for energies, which are extrapolated from a Gaussian smearing of 0.2 eV. Each energy had a search for lower electronic states. rev-vdW-DF2's also tested for a magnet, and the other methods have spin only where it found one. In a bond or a structure the slab's atoms are marked (s) and the layer's (l), and z is from the slab's highest atom under the layer alone. Atoms count as bonded within 1.22 times the sum of their covalent radii plus 0.1 Å, and hollows of different stacking aren't told apart. Wavenumbers are with the slab held still, so by the reduced mass the stretch of a bond to one of its atoms is too low, by up to about half where that atom is much the lighter. The layer is held still too, so the stretch of a heavy atom's bond to one of its light atoms can be several times too low. The layer's copies are spectators, and whatever the equation names is added to them. Every structure has that same count, which stay whole on the slab but are arranged anew, and its energy is taken against the layer alone, as its own search arranged it, which needn't be the lowest way. What is added can squeeze the spectators into the rest of a small cell, which can cost more than on a wide face at this coverage. Only a metal atom that is added, bare or in a complex, may bond to spectators, and not if one of its ligands is their like. Any other bond to one counts as another species, and so as another step. Whether such a layer would form, or last at a process's temperature, isn't tested here.", "the_layer_alone_in_rev-vdW-DF2": {"copies_by_their_bonds": {"C to 2 Ru; H to 1 Ru": 3, "C to 1 Ru": 2, "C to 3 Ru; H to 1 Ru (×2)": 1, "C to 2 Ru": 1, "C to 3 Ru": 1}}, "known_errors": ["Against 9 binding energies of H, O and small molecules on Ru, Rh and Ir, derived from measurements, the mean absolute error was 0.33 eV (29% of the mean size) in rev-vdW-DF2, 0.49 (43%) in r²SCAN+rVV10, 0.33 (29%) in optB88-vdW and 0.29 (25%) in RPBE. In rev-vdW-DF2, all of them were too strong. RPBE's error is mostly that of NH₃ and two alkanes, which it binds too weakly or not at all. In rev-vdW-DF2, 7 differences between them of over 0.2 eV (0.61 on average) were 25% off, and 100% had the right sign. So rev-vdW-DF2 missed our pass mark (0.2 eV and 25%, with differences under 50% off and 85% right in sign). Trends between faces are barely tested. No measured case had a halogen, a precursor or a large ligand, or was on Mo or a compound.", "That check is of clean faces. Among spectators only two values were checked, water's binding among O on Ru and CO's barrier to burning among O on Rh (with 0.44 of a layer, against the measured 0.5), and the mean absolute error was 0.18 eV (20% of the mean size) in rev-vdW-DF2, 0.33 (37%) in r²SCAN+rVV10, 0.18 (21%) in optB88-vdW and 0.27 (30%) in RPBE. These are too few for a pass.", "A lower arrangement may exist. A fragment that is no step's reactant has seldom had such a start.", "Of 161 random states and tops on covered faces, a search twice as long from another seed found one lower by over 0.1 eV for 29 (18%), by 1.12 eV at most, and only a higher one for 25. It found one for 1 of the 2 that had none.", "In 14 random cases with no spin in the narrower cells, VASP's r²SCAN+rVV10 gave the saddles' heights over their two ends within 0.008 eV of this program's on average (1.0% of their mean size), and 0.04 eV at worst."], "search": "The learned potential PET-MAD relaxed 64 starts, and then 48 changes to the lowest. Another learned potential relaxed the lowest again. DFT relaxed 5 of the proposed structures.", "reaction": "NH3(g) → NH3*", "its_energy_eV": {"covered": {"rev-vdW-DF2": -0.77, "r²SCAN+rVV10": -0.92, "optB88-vdW": -0.79, "RPBE": 0.16, "range": "1.08 eV, 164% of their mean size (0.15 eV without RPBE)", "signs": "differ, but only by RPBE's"}, "clean": {"rev-vdW-DF2": -1.35, "r²SCAN+rVV10": -1.48, "optB88-vdW": -1.33, "RPBE": -0.85}}, "rise_from_the_clean_face_eV": {"rev-vdW-DF2": 0.57, "r²SCAN+rVV10": 0.57, "optB88-vdW": 0.54, "RPBE": 1.01, "range": "0.47 eV, 70% of their mean size (0.03 eV without RPBE)", "signs": "agree"}, "in_rev-vdW-DF2": {"bonded": "N to 1 Ru", "bonded_on_the_clean_face": "N to 1 Ru", "bonds_to_the_slab_Å": {"N1–Ru(s)": [2.19]}, "own_bonds_Å": {"N1–H2": 1.03, "N1–H3": 1.02, "N1–H4": 1.02}, "bader_charge_e": 0.12, "bader_charges_e": {"N1": -1.02, "H2": 0.39, "H3": 0.38, "H4": 0.38}, "work_function_eV": {"the_layer_alone": 3.86, "with_it": 3.59}, "wavenumbers_cm-1": "111 179 212 346 597 625 1146 1553 1575 3248 3389 3446", "to_the_nearest_spectators_Å": ["H4–H(l) 1.92", "H3–H(l) 2.12", "H2–H(l) 2.48"], "structure_Å": "N1 0.00 0.00 1.49; H2 -0.91 -0.30 1.12; H3 -0.13 0.90 1.97; H4 0.32 -0.70 2.17; Ru(s) 1.33 0.16 -0.24; H(l) 1.74 -1.99 2.24; H(l) -1.09 2.55 1.05; H(l) -3.08 -0.18 2.32"}, "run_times": ["a search for a fragment's layers with the learned potential PET-MAD (178 atoms): 8,970 s on 16 vCPUs (AMD EPYC).", "anneals by molecular dynamics, and relaxations with a learned potential, and not DFT (136 atoms): 132 s on one shared H100.", "relaxations with a learned potential, and not DFT, 2 runs (136 to 140 atoms): 3 s each on one shared H100.", "rev-vdW-DF2 relaxation of a slab in our DFT code, 10 runs (136 to 140 atoms): 192 to 717 s each on 16 vCPUs (AMD EPYC, Intel Xeon).", "rev-vdW-DF2 single point on a slab in our DFT code, with a search for lower electronic states, 3 runs (136 to 140 atoms): 41 to 977 s each on 16 vCPUs (AMD EPYC, Intel Xeon).", "a search for a fragment's poses with the learned potential PET-MAD (84 atoms): 68 s on 16 vCPUs (AMD EPYC).", "a search for a fragment's poses among spectators with the learned potential PET-MAD (140 atoms): 1,202 s on 16 vCPUs (AMD EPYC).", "r²SCAN+rVV10 single point on a slab in our DFT code, with a search for lower electronic states, 2 runs (136 to 140 atoms): 219 to 399 s each on 16 vCPUs (AMD EPYC, Intel Xeon).", "optB88-vdW single point on a slab in our DFT code, with a search for lower electronic states, 2 runs (136 to 140 atoms): 66 to 134 s each on 16 vCPUs (AMD EPYC).", "RPBE single point on a slab in our DFT code, with a search for lower electronic states, 2 runs (136 to 140 atoms): 96 to 111 s each on 16 vCPUs (AMD EPYC, Intel Xeon).", "rev-vdW-DF2 force constants of an adsorbate by finite differences in our DFT code (140 atoms): 794 s on 16 vCPUs (Intel Xeon)."]}